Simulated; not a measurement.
{"formula": "RaNi4O8", "space_group": "R-3m", "property": "refractive index and optical absorption", "method": {"name": "r²SCAN+U by independent particles, moved to HSE06's gap, without excitons, local fields, phonons or spin–orbit coupling", "program": "dft", "known_error": "We have no test on magnets, and in our tests on 54 other crystals with direct gaps over 1.2 eV, it missed the refractive index measured below the gap by 3% on average."}, "notes": ["HSE06 can hold up moments and open a false gap in a compound that is really a metal, as many with one d electron or a mixed valence are.", "The onsets share the error of HSE06's gap. In our tests on 44 magnetic insulators of 3d metals, HSE06 missed the measured gap, mostly an edge of absorption, by 0.7 eV on average, and was usually too wide.", "The remaining notes are on the crystal's structure and ground state.", "Rough estimates, from structures that learned potentials relaxed, put some other structures of this formula higher, and DFT didn't calculate them.", "Nearly all the compounds of Ra from which the hull is built are copies of like elements' compounds, so a missing competing phase is likelier than usual.", "In our tests on oxides of divalent Mn or Ni, the gap in r²SCAN with a U was mostly too narrow, by up to 1.8 eV.", "r²SCAN+U can choose the wrong magnetic order, or give one to a crystal that really has none."], "caution": "Some of these results are doubtful; see the notes after them.", "structure": {"cell": {"a": 5.678, "c": 19.642}, "sites": [["Ra", "3a", 0, 0, 0], ["Ni", "3b", 0, 0, 0.5], ["Ni", "9d", 0.5, 0, 0.5], ["O", "6c", 0, 0, 0.2155], ["O", "18h", 0.1566, 0.8434, 0.1166]], "relaxed_in": "r²SCAN+U (U = 2.4 eV on Ni)", "starting_structure": "a guess, made by putting other elements into another crystal's structure, with its cell estimated from like compounds, by learned potentials and a fit to DFT's volumes"}, "values": {"refractive_index_at_long_wavelengths": 2.4, "electronic_permittivity": 5.74, "refractive_index_at_589_nm": 2.71, "refractive_index_at_589_nm_by_polarisation": {"across c": 2.91, "along c": 2.28}, "birefringence_at_long_wavelengths": 0.425, "birefringence_at_589_nm": 0.637, "abbe_number": null, "onset_of_direct_absorption_at_1_per_μm_eV": 1.87, "onset_above_band_gap_eV": 0.31, "onset_of_direct_absorption_at_10_per_μm_eV": 2.63, "direct_absorption_at_589_nm_per_μm": 1.6, "efficiency_of_an_ideal_solar_cell_0.5_μm_thick_by_direct_absorption_percent": 19.7}, "ground_state": {"method": "r²SCAN+U", "program": "dft", "energy_above_hull_meV_per_atom": 50, "magnetic_order": "antiferromagnetic"}, "notes_on_the_results": {"notes": ["Every transition is moved up by 1.13 eV, which makes the least direct gap 1.58 eV, as in HSE06. The band gap in HSE06 is 1.56 eV, and without phonons nothing is absorbed between the two.", "The transition across r²SCAN+U's least direct gap is forbidden or nearly so: its Kane energy 2|p|²/m is under 0.01 eV. No transition at that point up to 3.0 eV higher has a mean Kane energy of 1 eV.", "The polarisations' onsets lie close together: their spread, from where one reaches 1 per μm to where all do, is 0.02 eV.", "Up to 9 eV, the mean ε₂, smoothed by 0.1 eV, has peaks of 11 at 4.1 eV, 2.9 at 6.2 eV and 3.2 at 7.2 eV.", "Light of 589 nm lies above the direct gap, so the index there is the real part of a complex one, which we haven't tested and which can change fast with the wavelength. The mean index rises by 0.3037 from 656 to 486 nm, for an Abbe number of 5.6, which doesn't count, since the crystal absorbs at or near those wavelengths.", "Sunlight (AM1.5G) offers 27.1 mA/cm² above the band gap of 1.56 eV, of which a film 500 nm thick on a mirror, with no reflection at its front, absorbs 17.2. With only the radiative loss of a perfect absorber with that gap, a film's efficiency would be 19.7%. That is as uncertain as the absorption near the edge.", "The shift exceeds the gap that it corrects, so the strength of the absorption near the edge is uncertain. Where that absorption is strong, the index is uncertain too, even at long wavelengths. In a magnet one shift for all transitions is crude, and those within an ion's own shell, which colour many such crystals, are missing.", "The order of its spins splits polarisations that the given structure makes alike, so the spread of the onsets is unsure, and the birefringence may owe something to that order."]}, "run_times": {"this_property": ["HSE06 single point with band energies (26 atoms, 15 k-points, bands at 3 k-points, spin-polarised): 80 s on 32 vCPUs (Intel Xeon).", "r²SCAN+U single point with independent-particle optics, 2 runs (26 atoms, 128 k-points, spin-polarised): 2.2 min (1 k-point for the optics, 81 empty bands) and 39 min (129 empty bands, k·p interpolation between the k-points) on 16 vCPUs (Intel Xeon).", "Together these used 12 vCPU-hours."]}}